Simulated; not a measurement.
{"formula": "InPa2Se6", "space_group": "C2/m", "property": "orbital make-up of the electronic states", "method": {"name": "r²SCAN+rVV10, with Löwdin's projections of the states", "program": "our DFT code", "known_error": "In our tests on 61 crystals, our DFT code and VASP agreed within 0.05 eV on a centre and 1 point on a share nine times in ten, but another choice of orbitals often changes a share by 10 to 60% of itself, and typically moves a centre by 0.1 eV, or by 0.3 for an early metal's d and 0.7 for a metal's p."}, "notes": ["Our DFT code projects the states on free atoms' orbitals, made orthogonal by Löwdin's method, and our own script averages over energy, so counts and shares are approximate.", "A shell's centre is the mean energy of the middle 80% of its filled states, over all its element's atoms, and its marks are the means around their 10% and 90% points. Its count includes its share of the bonds, so a formally empty shell has one too.", "Energies are from the Fermi level, and states are counted down to −12 eV, or −17 for In 5s, In 5p, Pa 6d and Se 4p. A shell may have gaps between its marks, so its centre is a mean and needn't be a level. Weight in a distant band can pull a mark far out, and the centre too.", "In reality the 5f states of Pa are much changed by spin–orbit coupling and by correlation, which are left out, so their figures are only a rough guide.", "Densities of states are of both spins, and are converged to about 5%, except beside narrow peaks and in dips. Those at the Fermi level are averaged over about 0.1 eV, so beside a steep edge they take in its tail.", "The rest of the states lies in shells that aren't named, such as most elements' outer s, or in no orbital, as between the atoms. Most metals' empty p shells aren't projected on, so their neighbours' counts and shares take in part of that weight.", "The d shell of Pa is wide enough to take in part of the neighbours' states, so its weight in the filled states and at the Fermi level can be too high.", "These states are calculated without spin–orbit coupling, which would split In 5p and Se 4p.", "The remaining notes are on the crystal's structure and ground state.", "Few compounds of Pa have been made, so a missing competing phase is likelier than usual.", "A partly filled 5f shell has several states in r²SCAN, and a calculation can end in one that is up to 0.1 eV per atom above the lowest, with another gap and another ranking of the magnetic orders.", "r²SCAN puts the filled 5f levels of protactinium too high and the empty ones too low, which can close a gap.", "r²SCAN+rVV10 can give a metal moments that are too large, or that the real one lacks, and can choose the wrong order."], "caution": "The crystal's structure or ground state is in some doubt; see the notes after the results.", "values": {"filled_shells": {"In 5s": {"electrons_per_atom": 1.0, "centre_eV": -6.68, "lower_mark_eV": -12.6, "upper_mark_eV": -2.8}, "In 5p": {"electrons_per_atom": 1.6, "centre_eV": null, "lower_mark_eV": null, "upper_mark_eV": -2.6}, "Pa 6d": {"electrons_per_atom": 2.6, "centre_eV": null, "lower_mark_eV": null, "upper_mark_eV": -2.0}, "Pa 5f": {"electrons_per_atom": 1.7, "centre_eV": -1.63, "lower_mark_eV": -3.5, "upper_mark_eV": -0.1}, "Se 4p": {"electrons_per_atom": 4.3, "centre_eV": -3.08, "lower_mark_eV": -5.2, "upper_mark_eV": -1.5}}, "states_at_the_fermi_level_per_eV_per_atom": 0.29, "mean_states_per_eV_per_atom_in_ranges_from_the_fermi_level": {"−1.5 to 0 eV": 0.33, "−0.3 to 0 eV": 0.37, "0 to 0.3 eV": 0.35, "0 to 1.5 eV": 1.85}, "shares_at_the_fermi_level_percent": {"Pa 5f": 86, "Se 4p": 6, "Pa 6d": 5, "In 5s": 2, "the rest": 1}, "states_at_the_fermi_level_per_eV_per_atom_of_its_element": {"In 5s": 0.04, "In 5p": 0.012, "Pa 6d": 0.062, "Pa 5f": 1.11, "Se 4p": 0.025}}, "structure": {"cell": {"a": 12.789, "b": 3.973, "c": 8.909, "beta": 91.1}, "sites": [["In", "2a", 0, 0, 0], ["Pa", "4i", 0.2593, 0, 0.272], ["Se", "4i", 0.0783, 0, 0.7309], ["Se", "4i", 0.345, 0, 0.9442], ["Se", "4i", 0.3536, 0, 0.5705]], "relaxed_in": "r²SCAN+rVV10", "starting_structure": "a calculated one from the Alexandria database"}, "ground_state": {"method": "r²SCAN+rVV10", "program": "our DFT code", "energy_above_hull_meV_per_atom": 7, "magnetic_order": "antiferromagnetic", "kind_of_order_is_decided_in_this_method": false}, "notes_on_the_results": {"notes": ["Part of In 5p lies far down, among the s bands, which pull its lower mark down to −13.6 eV, and can pull its centre too, which comes out at −6.67 eV, so neither is given as a value.", "Part of Pa 6d lies far down, among the s bands, which pull its lower mark down to −13.1 eV, and can pull its centre too, which comes out at −4.81 eV, so neither is given as a value.", "Within 1.5 eV of the Fermi level the density of states, per eV and atom and averaged over about 0.1 eV, is highest (3.10) at +0.80 eV. It stays above half of that from +0.53 to +1.48 eV. Within 1.5 eV of the Fermi level it is lowest (0.011) at −0.40 eV.", "The remaining notes are on the crystal's structure and ground state.", "The ground state's moments on protactinium are the spins alone, without the orbital moments that spin–orbit coupling brings. The real moments on protactinium, and their order, may be quite different, or they may vanish.", "The magnetic order is undecided, since the lowest states are too close to rank with confidence.", "Spin–orbit coupling takes the ground state's density of states at the Fermi level from 0.29 to 0.41 per eV per atom."]}, "run_times": {"this_property": ["Our DFT code, r²SCAN+rVV10 single point with density of states (18 atoms, 243 k-points, 1,156-point k-mesh for the density of states, spin-polarised): 7.5 min on 16 vCPUs (Intel Xeon)."]}}